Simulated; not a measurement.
{"formula": "Ir0.254Cu0.746", "space_group": "Fm-3m", "property": "random alloy", "of": {"alloy": "Ir1-xCux", "x": 0.746}, "method": {"name": "r²SCAN on a special quasirandom cell of 63 atoms, at 0 K and without the entropy of mixing", "program": "The DFT code, and icet 4.0 for the arrangement", "known_error": "In our tests on six alloys of two metals, the mixing energy missed the measured or fitted one by 17 meV per atom on average, and by 48 in Cu–Au."}, "notes": ["Neither end member was found to have moments, and the cell was calculated without spin.", "The distances are means over each shared site's 12 nearest atoms.", "The formation energy is relative to fcc Cu and fcc Ir.", "Our list of phases has no other structure of this formula, so none was compared."], "values": {"mixing_energy_meV_per_atom": 69.1, "interaction_parameter_eV_per_shared_site": 0.365, "formation_energy_eV_per_atom": 0.069, "density_g_per_cm3": 12.95, "volume_Å3_per_atom": 12.33, "volume_above_vegards_law_percent": 1.9, "mean_nearest_neighbour_distances_Å": {"Ir–Ir": 2.6, "Ir–Cu": 2.62, "Cu–Cu": 2.58}}, "structure": {"cell": {"a": 3.668}, "sites": [[{"Ir": 0.254, "Cu": 0.746}, "4a", 0, 0, 0]], "relaxed_in": "r²SCAN", "starting_structure": "one between the relaxed Ir and Cu, both begun in the structure of Ir, which is a measured one from the Crystallography Open Database"}, "ground_state": {"method": "r²SCAN", "program": "dft", "energy_above_hull_meV_per_atom": 69}, "notes_on_the_results": {"notes": ["The mixing energy takes the end members on the cell's own k-points, and would be 69.5 meV per atom with them on their usual meshes. In our tests on small cells of metals, the k-points left errors of up to 4 meV per atom in the mixing energy.", "The structure is the supercell's average, in Ir's symmetry, and the atoms lie up to 0.11 Å from its sites. A learned potential took the relaxation's first steps, and DFT finished it."]}, "run_times": {"this_property": ["r²SCAN single point, 10 runs: from 1 s (1 atom, 16×16×16 k-mesh, light settings) to 23 s (1 atom, 9,450 k-points) on 4 vCPUs (AMD EPYC), summing to 69 s.", "r²SCAN single point (63 atoms, 150 k-points): 71 min on 16 vCPUs (AMD EPYC).", "r²SCAN relaxation, 4 runs (1 atom): from 4 s (18×18×18 k-mesh, 5 steps) to 6 s (24×24×24 k-mesh, 4 steps) on 4 vCPUs (AMD EPYC), summing to 18 s.", "r²SCAN relaxation (63 atoms, 4×4×4 k-mesh, 6 steps): 85 min on 16 vCPUs (AMD EPYC).", "r²SCAN single point with band energies, 2 runs (1 atom): 2 s (14×14×14 k-mesh, bands at 413 k-points) and 2 s (16×16×16 k-mesh, bands at 515 k-points) on 4 vCPUs (AMD EPYC).", "r²SCAN single point with density of states (1 atom, 21×21×21 k-mesh): 2 s on 4 vCPUs (AMD EPYC).", "r²SCAN+SOC single point with density of states (1 atom, 21×21×21 k-mesh): 8 s on 4 vCPUs (AMD EPYC).", "The learned potential PET-MAD, first guess at the structure, which DFT may not use (1 atom): 10 s on 4 vCPUs (AMD EPYC).", "The learned potential PET-MAD, relaxations of the shaken end members, with the choice of their supercell (63 atoms): 49 s on 4 vCPUs (AMD EPYC).", "icet and the learned potential PET-MAD, search for a special quasirandom structure, and its relaxation to start DFT from (63 atoms): 56 s on 4 vCPUs (AMD EPYC).", "Together these used 42 vCPU-hours.", "Of these, the runs added for a random alloy's supercell used 42 vCPU-hours.", "Its runs, timed or not, include those on its pure end members."]}}